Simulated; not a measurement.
{"formula": "CrFeRuGa", "space_group": "Imm2", "property": "relaxed structure and formation energy", "method": {"name": "r²SCAN", "program": "dft", "known_error": "On magnetic metals in our tests, it missed measured formation enthalpies by 0.08 eV per atom and volumes by 2% on average. Its competing phases and elements may have used any of our builds. Put on one zero, their energies agreed within 0.13 meV per atom in nine of ten, but about one magnetic run in fifty ended in another state."}, "notes": ["A learned potential took the relaxation's first steps, and DFT finished it. No distortion of lower symmetry was looked for, except any that an order of spins or orbitals brings, so the crystal may be unstable against one.", "The hull is built from a list of measured and predicted phases of these elements, in the same method. Most of those were relaxed by a learned potential and then loosely by DFT, which in a few left the potential's cell as it was.", "In our tests the cohesive energies of 22 transition metals missed by 0.4 eV per atom on average, and a compound carries its elements' errors in proportion.", "The states at the Fermi level are averaged over about 0.1 eV.", "Our list of phases has no other structure of this formula, so none was compared.", "r²SCAN puts the magnetic metals Cr, Fe and Co too low in energy beside many of their compounds, so one that has been made can seem unstable, most of all where that element is among its competing phases. In our tests, the formation energies of CoSb, Co₂P, Zr₂Co, HfCo₂, FeGe, FeSi and Cr₃Si lay about 0.1 to 0.2 eV per atom above measured ones, but those of Pt's alloys with Cr or Fe (CrPt₃, FePt, FePt₃ and Fe₃Pt) lay about as far below.", "The calculation leaves out spin–orbit coupling, which is strong on Ru, and can change or remove the moments, and with them the order and any gap.", "r²SCAN can give a metal moments that are too large, or that the real one lacks, and can choose the wrong order."], "structure": {"cell": {"a": 3.518, "b": 3.888, "c": 7.796}, "sites": [["Cr", "2a", 0, 0, 0], ["Fe", "2b", 0, 0.5, 0.2568], ["Ru", "2b", 0, 0.5, 0.7544], ["Ga", "2a", 0, 0, 0.5078]], "relaxed_in": "r²SCAN", "before_relaxation": {"source": "a calculated one from the Open Quantum Materials Database", "space_group": "F-43m", "cell": {"a": 5.857}, "sites": [["Cr", "4a", 0, 0, 0], ["Fe", "4c", 0.25, 0.25, 0.25], ["Ru", "4d", 0.75, 0.75, 0.75], ["Ga", "4b", 0.5, 0.5, 0.5]]}}, "values": {"formation_energy_eV_per_atom": -0.073, "energy_above_hull_meV_per_atom": 112, "cohesive_energy_eV_per_atom": 4.4, "band_gap_eV": 0.0, "states_at_fermi_level_per_eV_per_atom": 0.7, "unenhanced_sommerfeld_coefficient_mJ_per_K2_per_mol_of_atoms": 1.65, "density_g_per_cm3": 8.68, "volume_Å3_per_atom": 13.33, "magnetic_order": "ferrimagnetic", "kind_of_order_is_decided_in_this_method": true, "net_moment_μB_per_formula_unit": 0.49, "dimensions_of_bonding": 3, "is_polar": true, "nearest_neighbours_Å": {"Cr–Fe": 2.59, "Fe–Ga": 2.62, "Fe–Ru": 2.62}, "neighbours": {"Cr": "4 Fe (2 at 2.59 and 2 at 2.79 Å), 4 Ga at 2.62 Å and 4 Ru (2 at 2.65 and 2 at 2.73 Å) [cuboctahedron]", "Fe": "4 Cr (2 at 2.59 and 2 at 2.79 Å), 4 Ga (2 at 2.62 and 2 at 2.76 Å) and 4 Ru at 2.62 Å [cuboctahedron]", "Ru": "4 Fe at 2.62 Å, 4 Ga (2 at 2.65 and 2 at 2.73 Å) and 4 Cr (2 at 2.65 and 2 at 2.73 Å) [cuboctahedron]", "Ga": "4 Fe (2 at 2.62 and 2 at 2.76 Å), 4 Cr at 2.62 Å and 4 Ru (2 at 2.65 and 2 at 2.73 Å) [cuboctahedron]"}, "shortest_distances_of_other_pairs_Å": {"Cr–Cr": 3.52, "Fe–Fe": 3.52, "Ru–Ru": 3.52, "Ga–Ga": 3.52}, "lowest_mixture_of_other_formulas": [{"formula": "Ru2FeGa", "space_group": "Fm-3m", "share_of_atoms": 0.333, "formation_energy_eV_per_atom": -0.226, "structure_is_from": "the Materials Project"}, {"formula": "RuGa2", "space_group": "Fddd", "share_of_atoms": 0.25, "formation_energy_eV_per_atom": -0.439, "structure_is_from": "the Materials Project"}, {"formula": "Cr", "share_of_atoms": 0.25}, {"formula": "Fe", "share_of_atoms": 0.167}], "energy_above_that_mixture_meV_per_atom": 112}, "notes_on_the_results": {"notes": ["The crystal's relaxation began in space group F-43m with 4 atoms in the primitive cell, and didn't keep that symmetry.", "The formation energy is relative to antiferromagnetic bcc Cr, ferromagnetic bcc Fe, hcp Ru and α-Ga."]}, "run_times": {"relaxation_and_ground_state": ["The learned potential PET-OMat, first guess at the structure, which DFT may not use (4 atoms): 9 s on 4 vCPUs (AMD EPYC).", "r²SCAN single point, 20 runs: from 5 s (4 atoms, 1,024 k-points, light settings) to 28 s (8 atoms, 512 k-points, spin-polarised, light settings) on 4 vCPUs, summing to 4.5 min.", "r²SCAN single point, 7 runs (spin-polarised): from 11 s (8 atoms, 840 k-points) to 38 s (16 atoms, 256 k-points, light settings) on 16 vCPUs, summing to 2.6 min.", "r²SCAN relaxation, 4 runs (4 atoms, 9×9×9 k-mesh, spin-polarised): from 9 s to 18 s (both of those: 6 steps) on 4 vCPUs (AMD EPYC), summing to 51 s.", "r²SCAN relaxation, 11 runs (spin-polarised): from 11 s (8 atoms, 360 k-points, 4 steps) to 52 s (16 atoms, 210 k-points, 13 steps) on 16 vCPUs, summing to 4.2 min.", "r²SCAN single point, 5 runs (spin-polarised): from 33 s (4 atoms, 6×6×6 k-mesh) to 6.9 min (8 atoms, 384 k-points, light settings) on 4 vCPUs, summing to 9.7 min.", "r²SCAN single point (16 atoms, 256 k-points, spin-polarised, light settings): 93 s on 16 vCPUs (AMD EPYC).", "r²SCAN single point, 20 runs (spin-polarised): from 9 s (4 atoms, 160 k-points) to 3.0 min (8 atoms, 384 k-points, light settings) on 4 vCPUs (Intel Xeon), summing to 19 min.", "r²SCAN relaxation, 9 runs (4 atoms, spin-polarised): from 21 s (768 k-points, 2 steps) to 5.4 min (2,000 k-points, 7 steps) on 4 vCPUs (Intel Xeon), summing to 17 min.", "r²SCAN single point with band energies (4 atoms, 2,000 k-points, bands at 630 k-points, spin-polarised): 92 s on 4 vCPUs (Intel Xeon).", "Together these used 5.8 vCPU-hours."]}}